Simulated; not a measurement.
{"material": "amorphous Hf₀.₆La₀.₄O₁.₈ on GaN", "family": "amorphous insulators on GaN and silicon carbide", "design": {"channel": "GaN", "host": "Hf", "guest": "La", "share": 0.4, "nitrogen": 0}, "what": "one periodic stack of amorphous Hf₀.₆La₀.₄O₁.₈ and GaN(0001), with two interfaces", "formula": "Ga120Hf21La14H18N120O72", "method": "Quenched from the melt with the learned potential PET-MAD, and partly relaxed in r²SCAN with the channel's inner planes held. The barriers use this stack's line-up, HSE06 edges for the channel, and dielectric-dependent PBE0 edges for the vibrating glass. The channel is two mirrored halves, whose backs are capped with hydrogen and face each other across a gap.", "check_against_measurements": {"summary": "Barriers for holes were compared with 18 photoemission values from three groups, mostly of simple oxides on GaN. A change of insulator within one group's values was 0.63 eV off, against 1.03 eV for predicting no change, but among the metal oxides alone it was hardly better than predicting no change. Barriers for electrons failed the same check (1.6 eV off, no better than no change), and oxynitrides, the interface's own dipole and the other properties are unchecked.", "properties": {"barrier for holes": {"bar": "missed, with an error in a change of 0.63 eV, where 0.5 was allowed and predicting no change gives 1.03", "least_change_taken_as_resolved": "0.65 eV"}}, "failed": {"barrier for electrons": "an error in a change of 1.63 eV, against a bar of 0.50 and 1.60 for predicting no change"}}, "known_limit": "Against 12 measured cases on GaN and SiC, ten of this method's conduction edges were within about 0.8 eV, as often high as low. MgO's was about 3 eV too low, and that of an oxide of Al and Ti 1.5 eV too high. So a change in the barrier for electrons between insulators was no better than predicting none.", "caveats": ["By our own rule, a cell is partly crystallised if its cations' strongest Bragg peak is over half a perfect crystal's. Glassy ones have 0.15 to 0.4 of it, and some lie between.", "The hybrid's gaps of these glasses can miss those of real films by about 2 eV either way. Silica's is 9.9 eV against a measured 8.9 (Afanas'ev and Stesmans, 2000), and MgO's barriers on GaN are 2.3 eV for holes and 0.1 for electrons, against a measured 1.2 and 2.8 (Supardan and colleagues, 2019)."], "against_photoemission": "This very pair wasn't compared. In the check's HfO₂ on GaN, the barrier for holes is 0.31 eV above the median of 2 series of measurements (whose values span 1.3 eV). This design may miss by another amount.", "quench_ps": 13.8, "partly_crystallised": false, "strongest_bragg_peak_of_the_cations": 0.354, "barriers_ev": {"electrons": 1.721, "holes": 0.957}, "r2scan_gap_at_one_k_point_ev": 2.326, "largest_force_left_ev_angstrom": 0.037, "structure_from_learned_potential": {"lattice_angstrom": [[9.567, 5.524, 0.0], [-9.567, 5.524, 0.0], [0.0, 0.0, 44.898]], "sites_fractional": [["Ga", 0.9941, 0.4906, 0.6233], ["Ga", 0.1578, 0.824, 0.625], ["Ga", 0.9924, 0.9926, 0.623], ["Ga", 0.1616, 0.3286, 0.6238], ["Ga", 0.3277, 0.6631, 0.6273], ["Ga", 0.3277, 0.1592, 0.6238], ["Ga", 0.4928, 0.4914, 0.6257], ["Ga", 0.659, 0.8245, 0.625], ["Ga", 0.4983, 0.9948, 0.6241], ["Ga", 0.6601, 0.3266, 0.624], ["Ga", 0.8222, 0.6578, 0.6231], ["Ga", 0.8285, 0.1588, 0.6243], ["N", 0.1618, 0.6607, 0.6107], ["N", 0.3269, 0.9912, 0.6115], ["N", 0.1614, 0.1607, 0.6102], ["N", 0.3292, 0.4972, 0.6118], ["N", 0.4944, 0.8262, 0.611], ["N", 0.4936, 0.3271, 0.6103], ["N", 0.6571, 0.658, 0.6102], ["N", 0.8255, 0.9914, 0.61], ["N", 0.6634, 0.1621, 0.61], ["N", 0.8268, 0.4929, 0.61], ["N", 0.9929, 0.8254, 0.6106], ["N", 0.9947, 0.3251, 0.6101], ["Ga", 0.167, 0.6663, 0.5672], ["Ga", 0.3326, 0.9987, 0.5672], ["Ga", 0.1664, 0.1663, 0.5667], ["Ga", 0.3333, 0.5006, 0.5677], ["Ga", 0.4992, 0.832, 0.5674], ["Ga", 0.4995, 0.3332, 0.5669], ["Ga", 0.6651, 0.6656, 0.5668], ["Ga", 0.8319, 0.9988, 0.5668], ["Ga", 0.6666, 0.1663, 0.5668], ["Ga", 0.8325, 0.499, 0.5666], ["Ga", 0.9996, 0.8322, 0.5668], ["Ga", 0.9992, 0.3321, 0.5667], ["N", 0.0, 0.5, 0.5528], ["N", 0.1667, 0.8333, 0.5528], ["N", 0.0, 0.0, 0.5528], ["N", 0.1667, 0.3333, 0.5528], ["N", 0.3333, 0.6667, 0.5528], ["N", 0.3333, 0.1667, 0.5528], ["N", 0.5, 0.5, 0.5528], ["N", 0.6667, 0.8333, 0.5528], ["N", 0.5, 0.0, 0.5528], ["N", 0.6667, 0.3333, 0.5528], ["N", 0.8333, 0.6667, 0.5528], ["N", 0.8333, 0.1667, 0.5528], ["Ga", 0.0, 0.5, 0.5092], ["Ga", 0.1667, 0.8333, 0.5092], ["Ga", 0.0, 0.0, 0.5092], ["Ga", 0.1667, 0.3333, 0.5092], ["Ga", 0.3333, 0.6667, 0.5092], ["Ga", 0.3333, 0.1667, 0.5092], ["Ga", 0.5, 0.5, 0.5092], ["Ga", 0.6667, 0.8333, 0.5092], ["Ga", 0.5, 0.0, 0.5092], ["Ga", 0.6667, 0.3333, 0.5092], ["Ga", 0.8333, 0.6667, 0.5092], ["Ga", 0.8333, 0.1667, 0.5092], ["N", 0.1667, 0.6667, 0.495], ["N", 0.3333, 1.0, 0.495], ["N", 0.1667, 0.1667, 0.495], ["N", 0.3333, 0.5, 0.495], ["N", 0.5, 0.8333, 0.495], ["N", 0.5, 0.3333, 0.495], ["N", 0.6667, 0.6667, 0.495], ["N", 0.8333, 1.0, 0.495], ["N", 0.6667, 0.1667, 0.495], ["N", 0.8333, 0.5, 0.495], ["N", 0.0, 0.8333, 0.495], ["N", 1.0, 0.3333, 0.495], ["Ga", 0.1667, 0.6667, 0.4514], ["Ga", 0.3333, 1.0, 0.4514], ["Ga", 0.1667, 0.1667, 0.4514], ["Ga", 0.3333, 0.5, 0.4514], ["Ga", 0.5, 0.8333, 0.4514], ["Ga", 0.5, 0.3333, 0.4514], ["Ga", 0.6667, 0.6667, 0.4514], ["Ga", 0.8333, 1.0, 0.4514], ["Ga", 0.6667, 0.1667, 0.4514], ["Ga", 0.8333, 0.5, 0.4514], ["Ga", 0.0, 0.8333, 0.4514], ["Ga", 1.0, 0.3333, 0.4514], ["N", 0.0, 0.5, 0.4371], ["N", 0.1667, 0.8333, 0.4371], ["N", 0.0, 0.0, 0.4371], ["N", 0.1667, 0.3333, 0.4371], ["N", 0.3333, 0.6667, 0.4371], ["N", 0.3333, 0.1667, 0.4371], ["N", 0.5, 0.5, 0.4371], ["N", 0.6667, 0.8333, 0.4371], ["N", 0.5, 0.0, 0.4371], ["N", 0.6667, 0.3333, 0.4371], ["N", 0.8333, 0.6667, 0.4371], ["N", 0.8333, 0.1667, 0.4371], ["Ga", 0.0, 0.5, 0.3935], ["Ga", 0.1667, 0.8333, 0.3935], ["Ga", 0.0, 0.0, 0.3935], ["Ga", 0.1667, 0.3333, 0.3935], ["Ga", 0.3333, 0.6667, 0.3935], ["Ga", 0.3333, 0.1667, 0.3935], ["Ga", 0.5, 0.5, 0.3935], ["Ga", 0.6667, 0.8333, 0.3935], ["Ga", 0.5, 0.0, 0.3935], ["Ga", 0.6667, 0.3333, 0.3935], ["Ga", 0.8333, 0.6667, 0.3935], ["Ga", 0.8333, 0.1667, 0.3935], ["N", 0.1667, 0.6667, 0.3793], ["N", 0.3333, 1.0, 0.3793], ["N", 0.1667, 0.1667, 0.3793], ["N", 0.3333, 0.5, 0.3793], ["N", 0.5, 0.8333, 0.3793], ["N", 0.5, 0.3333, 0.3793], ["N", 0.6667, 0.6667, 0.3793], ["N", 0.8333, 1.0, 0.3793], ["N", 0.6667, 0.1667, 0.3793], ["N", 0.8333, 0.5, 0.3793], ["N", 0.0, 0.8333, 0.3793], ["N", 1.0, 0.3333, 0.3793], ["H", 0.3333, 1.0, 0.3566], ["H", 0.1667, 0.1667, 0.3566], ["H", 0.3333, 0.5, 0.3566], ["H", 0.5, 0.8333, 0.3566], ["H", 0.6667, 0.6667, 0.3566], ["H", 0.6667, 0.1667, 0.3566], ["H", 0.8333, 0.5, 0.3566], ["H", 0.0, 0.8333, 0.3566], ["H", 1.0, 0.3333, 0.3566], ["Ga", 0.0078, 0.4989, 0.0007], ["Ga", 0.1703, 0.834, 0.9984], ["Ga", 0.0077, 0.0014, 0.0035], ["Ga", 0.172, 0.3321, 0.9985], ["Ga", 0.3381, 0.6664, 0.9988], ["Ga", 0.3379, 0.1663, 0.9997], ["Ga", 0.5009, 0.4972, 0.003], ["Ga", 0.6735, 0.8386, 0.002], ["Ga", 0.5001, 0.9955, 0.0001], ["Ga", 0.6733, 0.3372, 0.9994], ["Ga", 0.8323, 0.67, 0.9986], ["Ga", 0.8373, 0.1706, 0.0018], ["N", 0.1729, 0.67, 0.0134], ["N", 0.3348, 0.9992, 0.0139], ["N", 0.1742, 0.1701, 0.0148], ["N", 0.3334, 0.4998, 0.0144], ["N", 0.5028, 0.8312, 0.0144], ["N", 0.5042, 0.3306, 0.0146], ["N", 0.6676, 0.6679, 0.0147], ["N", 0.84, 0.0036, 0.0155], ["N", 0.6666, 0.1655, 0.0139], ["N", 0.8408, 0.5051, 0.0134], ["N", 0.0029, 0.8308, 0.014], ["N", 0.0071, 0.3333, 0.0147], ["Ga", 0.1679, 0.6677, 0.0573], ["Ga", 0.3332, 0.9997, 0.0575], ["Ga", 0.1686, 0.1684, 0.0581], ["Ga", 0.3325, 0.5001, 0.0578], ["Ga", 0.4998, 0.8327, 0.0579], ["Ga", 0.5006, 0.3321, 0.058], ["Ga", 0.6675, 0.6671, 0.0582], ["Ga", 0.834, 0.0007, 0.0587], ["Ga", 0.6662, 0.1666, 0.0576], ["Ga", 0.8344, 0.5008, 0.0573], ["Ga", 0.0004, 0.8318, 0.0578], ["Ga", 0.0016, 0.3336, 0.0581], ["N", 0.0, 0.5, 0.0721], ["N", 0.1667, 0.8333, 0.0721], ["N", 0.0, 0.0, 0.0721], ["N", 0.1667, 0.3333, 0.0721], ["N", 0.3333, 0.6667, 0.0721], ["N", 0.3333, 0.1667, 0.0721], ["N", 0.5, 0.5, 0.0721], ["N", 0.6667, 0.8333, 0.0721], ["N", 0.5, 0.0, 0.0721], ["N", 0.6667, 0.3333, 0.0721], ["N", 0.8333, 0.6667, 0.0721], ["N", 0.8333, 0.1667, 0.0721], ["Ga", 0.0, 0.5, 0.1157], ["Ga", 0.1667, 0.8333, 0.1157], ["Ga", 0.0, 0.0, 0.1157], ["Ga", 0.1667, 0.3333, 0.1157], ["Ga", 0.3333, 0.6667, 0.1157], ["Ga", 0.3333, 0.1667, 0.1157], ["Ga", 0.5, 0.5, 0.1157], ["Ga", 0.6667, 0.8333, 0.1157], ["Ga", 0.5, 0.0, 0.1157], ["Ga", 0.6667, 0.3333, 0.1157], ["Ga", 0.8333, 0.6667, 0.1157], ["Ga", 0.8333, 0.1667, 0.1157], ["N", 0.1667, 0.6667, 0.13], ["N", 0.3333, 1.0, 0.13], ["N", 0.1667, 0.1667, 0.13], ["N", 0.3333, 0.5, 0.13], ["N", 0.5, 0.8333, 0.13], ["N", 0.5, 0.3333, 0.13], ["N", 0.6667, 0.6667, 0.13], ["N", 0.8333, 1.0, 0.13], ["N", 0.6667, 0.1667, 0.13], ["N", 0.8333, 0.5, 0.13], ["N", 0.0, 0.8333, 0.13], ["N", 1.0, 0.3333, 0.13], ["Ga", 0.1667, 0.6667, 0.1735], ["Ga", 0.3333, 1.0, 0.1735], ["Ga", 0.1667, 0.1667, 0.1735], ["Ga", 0.3333, 0.5, 0.1735], ["Ga", 0.5, 0.8333, 0.1735], ["Ga", 0.5, 0.3333, 0.1735], ["Ga", 0.6667, 0.6667, 0.1735], ["Ga", 0.8333, 1.0, 0.1735], ["Ga", 0.6667, 0.1667, 0.1735], ["Ga", 0.8333, 0.5, 0.1735], ["Ga", 0.0, 0.8333, 0.1735], ["Ga", 1.0, 0.3333, 0.1735], ["N", 0.0, 0.5, 0.1878], ["N", 0.1667, 0.8333, 0.1878], ["N", 0.0, 0.0, 0.1878], ["N", 0.1667, 0.3333, 0.1878], ["N", 0.3333, 0.6667, 0.1878], ["N", 0.3333, 0.1667, 0.1878], ["N", 0.5, 0.5, 0.1878], ["N", 0.6667, 0.8333, 0.1878], ["N", 0.5, 0.0, 0.1878], ["N", 0.6667, 0.3333, 0.1878], ["N", 0.8333, 0.6667, 0.1878], ["N", 0.8333, 0.1667, 0.1878], ["Ga", 0.0, 0.5, 0.2314], ["Ga", 0.1667, 0.8333, 0.2314], ["Ga", 0.0, 0.0, 0.2314], ["Ga", 0.1667, 0.3333, 0.2314], ["Ga", 0.3333, 0.6667, 0.2314], ["Ga", 0.3333, 0.1667, 0.2314], ["Ga", 0.5, 0.5, 0.2314], ["Ga", 0.6667, 0.8333, 0.2314], ["Ga", 0.5, 0.0, 0.2314], ["Ga", 0.6667, 0.3333, 0.2314], ["Ga", 0.8333, 0.6667, 0.2314], ["Ga", 0.8333, 0.1667, 0.2314], ["N", 0.1667, 0.6667, 0.2456], ["N", 0.3333, 1.0, 0.2456], ["N", 0.1667, 0.1667, 0.2456], ["N", 0.3333, 0.5, 0.2456], ["N", 0.5, 0.8333, 0.2456], ["N", 0.5, 0.3333, 0.2456], ["N", 0.6667, 0.6667, 0.2456], ["N", 0.8333, 1.0, 0.2456], ["N", 0.6667, 0.1667, 0.2456], ["N", 0.8333, 0.5, 0.2456], ["N", 0.0, 0.8333, 0.2456], ["N", 1.0, 0.3333, 0.2456], ["H", 0.3333, 1.0, 0.2684], ["H", 0.1667, 0.1667, 0.2684], ["H", 0.3333, 0.5, 0.2684], ["H", 0.5, 0.8333, 0.2684], ["H", 0.6667, 0.6667, 0.2684], ["H", 0.6667, 0.1667, 0.2684], ["H", 0.8333, 0.5, 0.2684], ["H", 0.0, 0.8333, 0.2684], ["H", 1.0, 0.3333, 0.2684], ["O", 0.9939, 0.0537, 0.7903], ["O", 0.1801, 0.8482, 0.9559], ["O", 0.5786, 0.0261, 0.8562], ["O", 0.4968, 0.814, 0.904], ["Hf", 0.1486, 0.1649, 0.6869], ["Hf", 0.6725, 0.4374, 0.8748], ["O", 0.8126, 0.6757, 0.9578], ["Hf", 0.814, 0.5988, 0.813], ["La", 0.5856, 0.6694, 0.9309], ["O", 0.307, 0.9531, 0.8336], ["O", 0.3817, 0.5534, 0.791], ["Hf", 0.9633, 0.627, 0.6834], ["O", 0.8793, 0.3978, 0.7768], ["O", 0.7034, 0.8675, 0.9605], ["O", 0.7675, 0.3566, 0.8976], ["O", 0.8096, 0.1345, 0.6653], ["O", 0.126, 0.4081, 0.7502], ["O", 0.4918, 0.2437, 0.8592], ["La", 0.7734, 0.2228, 0.8288], ["O", 0.3154, 0.1592, 0.6655], ["La", 0.0618, 0.5553, 0.8599], ["O", 0.1946, 0.3362, 0.9563], ["O", 0.7724, 0.0708, 0.9068], ["La", 0.1132, 0.6257, 0.7697], ["O", 0.6928, 0.0204, 0.7172], ["O", 0.4954, 0.4773, 0.6676], ["O", 0.3192, 0.6722, 0.6684], ["O", 0.3249, 0.1614, 0.9575], ["O", 0.7343, 0.7884, 0.8893], ["La", 0.6376, 0.1651, 0.929], ["O", 0.68, 0.7909, 0.7766], ["Hf", 0.3672, 0.3391, 0.9319], ["O", 0.6447, 0.4403, 0.7847], ["O", 0.3181, 0.3349, 0.8334], ["Hf", 0.1567, 0.9985, 0.9326], ["O", 0.9742, 0.5864, 0.725], ["O", 0.9834, 0.0039, 0.907], ["O", 0.1791, 0.6538, 0.9093], ["O", 0.0327, 0.4916, 0.9601], ["O", 0.8895, 0.6546, 0.7717], ["Hf", 0.6523, 0.6448, 0.6951], ["La", 0.8852, 0.2128, 0.7507], ["La", 0.0803, 0.214, 0.8678], ["O", 0.5048, 0.6261, 0.7241], ["O", 0.6996, 0.3507, 0.9591], ["La", 0.108, 0.9247, 0.8014], ["O", 0.0217, 0.0103, 0.9621], ["O", 0.4463, 0.8552, 0.7856], ["O", 0.4872, 0.4785, 0.9626], ["O", 0.9888, 0.001, 0.6643], ["O", 0.5632, 0.1774, 0.8049], ["O", 0.1158, 0.8747, 0.8955], ["Hf", 0.4807, 0.3041, 0.6933], ["O", 0.7553, 0.0771, 0.7912], ["O", 0.5088, 0.9949, 0.6652], ["La", 0.8894, 0.5523, 0.9336], ["O", 0.8103, 0.8078, 0.7132], ["O", 0.6681, 0.8062, 0.6661], ["Hf", 0.6687, 0.9245, 0.8759], ["O", 0.4841, 0.9686, 0.9594], ["La", 0.4389, 0.0578, 0.7645], ["Hf", 0.3068, 0.0574, 0.8706], ["O", 0.2588, 0.1727, 0.9021], ["Hf", 0.1715, 0.4833, 0.9306], ["La", 0.271, 0.5013, 0.7059], ["Hf", 0.9364, 0.846, 0.8747], ["Hf", 0.6668, 0.1582, 0.6901], ["O", 0.1589, 0.3211, 0.6654], ["O", 0.8671, 0.7975, 0.8285], ["Hf", 0.4352, 0.8718, 0.8293], ["O", 0.0312, 0.6752, 0.8191], ["O", 0.9812, 0.4837, 0.664], ["Hf", 0.4852, 0.7097, 0.764], ["O", 0.3414, 0.6646, 0.9566], ["O", 0.2146, 0.8788, 0.7617], ["O", 0.8435, 0.1721, 0.9608], ["O", 0.4791, 0.1318, 0.7127], ["O", 0.8027, 0.4405, 0.8387], ["O", 0.5888, 0.8083, 0.8356], ["O", 0.2984, 0.6813, 0.843], ["La", 0.3335, 0.8572, 0.6967], ["O", 0.114, 0.0187, 0.8515], ["La", 0.1964, 0.3091, 0.7886], ["Hf", 0.7794, 0.4671, 0.7499], ["O", 0.338, 0.4816, 0.9075], ["Hf", 0.8634, 0.0261, 0.9407], ["La", 0.4292, 0.5659, 0.8484], ["O", 0.3101, 0.2886, 0.7149], ["Hf", 0.3446, 0.8248, 0.9292], ["O", 0.6461, 0.4707, 0.7158], ["O", 0.6127, 0.5155, 0.8376], ["O", 0.6309, 0.2972, 0.665], ["O", 0.3194, 0.7048, 0.7349], ["O", 0.5559, 0.4432, 0.9079], ["O", 0.0529, 0.3751, 0.8966], ["Hf", 0.7975, 0.9314, 0.8067], ["O", 0.8042, 0.6349, 0.6647], ["O", 0.1311, 0.798, 0.6675], ["O", 0.762, 0.2981, 0.7235], ["O", 0.3806, 0.0045, 0.9065], ["Hf", 0.4915, 0.3083, 0.8148], ["O", 0.3329, 0.1863, 0.7864], ["O", 0.9926, 0.1214, 0.7155], ["Hf", 0.8192, 0.9702, 0.6929], ["O", 0.0479, 0.3506, 0.8314], ["O", 0.8477, 0.0352, 0.8491], ["O", 0.8622, 0.6348, 0.8818]]}, "structure_after_r2scan": {"lattice_angstrom": [[9.567, 5.524, 0.0], [-9.567, 5.524, 0.0], [0.0, 0.0, 44.898]], "sites_fractional": [["Ga", 0.9948, 0.4928, 0.6235], ["Ga", 0.1587, 0.8261, 0.6252], ["Ga", 0.9932, 0.9948, 0.6234], ["Ga", 0.1623, 0.3307, 0.6242], ["Ga", 0.3278, 0.6653, 0.6277], ["Ga", 0.3282, 0.1613, 0.6242], ["Ga", 0.4935, 0.4939, 0.626], ["Ga", 0.6601, 0.8269, 0.6252], ["Ga", 0.499, 0.9968, 0.6246], ["Ga", 0.6605, 0.3285, 0.6243], ["Ga", 0.8227, 0.6598, 0.6234], ["Ga", 0.8289, 0.1609, 0.6245], ["N", 0.1623, 0.6626, 0.6107], ["N", 0.3276, 0.9933, 0.6116], ["N", 0.162, 0.1629, 0.6102], ["N", 0.3297, 0.4992, 0.6118], ["N", 0.4951, 0.8283, 0.6111], ["N", 0.4939, 0.3291, 0.6104], ["N", 0.658, 0.6601, 0.6103], ["N", 0.8264, 0.9935, 0.6101], ["N", 0.6638, 0.164, 0.6101], ["N", 0.8273, 0.4948, 0.6101], ["N", 0.9936, 0.8275, 0.6107], ["N", 0.9953, 0.3272, 0.6103], ["Ga", 0.167, 0.6665, 0.5674], ["Ga", 0.3327, 0.999, 0.5675], ["Ga", 0.1663, 0.1666, 0.5669], ["Ga", 0.3334, 0.5008, 0.5679], ["Ga", 0.4992, 0.8322, 0.5676], ["Ga", 0.4995, 0.3334, 0.5671], ["Ga", 0.6652, 0.6659, 0.5671], ["Ga", 0.832, 0.9991, 0.567], ["Ga", 0.6665, 0.1665, 0.567], ["Ga", 0.8325, 0.4991, 0.5669], ["Ga", 0.9996, 0.8326, 0.5671], ["Ga", 0.9994, 0.3323, 0.5669], ["N", 0.0, 0.5, 0.5528], ["N", 0.1667, 0.8333, 0.5528], ["N", 0.0, 0.0, 0.5528], ["N", 0.1667, 0.3333, 0.5528], ["N", 0.3333, 0.6667, 0.5528], ["N", 0.3333, 0.1667, 0.5528], ["N", 0.5, 0.5, 0.5528], ["N", 0.6667, 0.8333, 0.5528], ["N", 0.5, 0.0, 0.5528], ["N", 0.6667, 0.3333, 0.5528], ["N", 0.8333, 0.6667, 0.5528], ["N", 0.8333, 0.1667, 0.5528], ["Ga", 0.0, 0.5, 0.5092], ["Ga", 0.1667, 0.8333, 0.5092], ["Ga", 0.0, 0.0, 0.5092], ["Ga", 0.1667, 0.3333, 0.5092], ["Ga", 0.3333, 0.6667, 0.5092], ["Ga", 0.3333, 0.1667, 0.5092], ["Ga", 0.5, 0.5, 0.5092], ["Ga", 0.6667, 0.8333, 0.5092], ["Ga", 0.5, 0.0, 0.5092], ["Ga", 0.6667, 0.3333, 0.5092], ["Ga", 0.8333, 0.6667, 0.5092], ["Ga", 0.8333, 0.1667, 0.5092], ["N", 0.1667, 0.6667, 0.495], ["N", 0.3333, 1.0, 0.495], ["N", 0.1667, 0.1667, 0.495], ["N", 0.3333, 0.5, 0.495], ["N", 0.5, 0.8333, 0.495], ["N", 0.5, 0.3333, 0.495], ["N", 0.6667, 0.6667, 0.495], ["N", 0.8333, 1.0, 0.495], ["N", 0.6667, 0.1667, 0.495], ["N", 0.8333, 0.5, 0.495], ["N", 0.0, 0.8333, 0.495], ["N", 1.0, 0.3333, 0.495], ["Ga", 0.1667, 0.6667, 0.4514], ["Ga", 0.3333, 1.0, 0.4514], ["Ga", 0.1667, 0.1667, 0.4514], ["Ga", 0.3333, 0.5, 0.4514], ["Ga", 0.5, 0.8333, 0.4514], ["Ga", 0.5, 0.3333, 0.4514], ["Ga", 0.6667, 0.6667, 0.4514], ["Ga", 0.8333, 1.0, 0.4514], ["Ga", 0.6667, 0.1667, 0.4514], ["Ga", 0.8333, 0.5, 0.4514], ["Ga", 0.0, 0.8333, 0.4514], ["Ga", 1.0, 0.3333, 0.4514], ["N", 0.0, 0.5, 0.4371], ["N", 0.1667, 0.8333, 0.4371], ["N", 0.0, 0.0, 0.4371], ["N", 0.1667, 0.3333, 0.4371], ["N", 0.3333, 0.6667, 0.4371], ["N", 0.3333, 0.1667, 0.4371], ["N", 0.5, 0.5, 0.4371], ["N", 0.6667, 0.8333, 0.4371], ["N", 0.5, 0.0, 0.4371], ["N", 0.6667, 0.3333, 0.4371], ["N", 0.8333, 0.6667, 0.4371], ["N", 0.8333, 0.1667, 0.4371], ["Ga", 0.0, 0.5, 0.3935], ["Ga", 0.1667, 0.8333, 0.3935], ["Ga", 0.0, 0.0, 0.3935], ["Ga", 0.1667, 0.3333, 0.3935], ["Ga", 0.3333, 0.6667, 0.3935], ["Ga", 0.3333, 0.1667, 0.3935], ["Ga", 0.5, 0.5, 0.3935], ["Ga", 0.6667, 0.8333, 0.3935], ["Ga", 0.5, 0.0, 0.3935], ["Ga", 0.6667, 0.3333, 0.3935], ["Ga", 0.8333, 0.6667, 0.3935], ["Ga", 0.8333, 0.1667, 0.3935], ["N", 0.1667, 0.6667, 0.3793], ["N", 0.3333, 1.0, 0.3793], ["N", 0.1667, 0.1667, 0.3793], ["N", 0.3333, 0.5, 0.3793], ["N", 0.5, 0.8333, 0.3793], ["N", 0.5, 0.3333, 0.3793], ["N", 0.6667, 0.6667, 0.3793], ["N", 0.8333, 1.0, 0.3793], ["N", 0.6667, 0.1667, 0.3793], ["N", 0.8333, 0.5, 0.3793], ["N", 0.0, 0.8333, 0.3793], ["N", 1.0, 0.3333, 0.3793], ["H", 0.3333, 1.0, 0.3566], ["H", 0.1667, 0.1667, 0.3566], ["H", 0.3333, 0.5, 0.3566], ["H", 0.5, 0.8333, 0.3566], ["H", 0.6667, 0.6667, 0.3566], ["H", 0.6667, 0.1667, 0.3566], ["H", 0.8333, 0.5, 0.3566], ["H", 0.0, 0.8333, 0.3566], ["H", 1.0, 0.3333, 0.3566], ["Ga", 0.0088, 0.5022, 0.0006], ["Ga", 0.1717, 0.8378, 0.9982], ["Ga", 0.0087, 0.0042, 0.0031], ["Ga", 0.173, 0.3354, 0.9983], ["Ga", 0.339, 0.6697, 0.9987], ["Ga", 0.3389, 0.1697, 0.9994], ["Ga", 0.5021, 0.5004, 0.0027], ["Ga", 0.6746, 0.8414, 0.0018], ["Ga", 0.5019, 0.9994, 0.9998], ["Ga", 0.6744, 0.3394, 0.999], ["Ga", 0.8335, 0.6724, 0.9987], ["Ga", 0.8391, 0.1734, 0.0017], ["N", 0.1743, 0.6735, 0.0135], ["N", 0.3364, 0.0027, 0.0138], ["N", 0.1752, 0.173, 0.0147], ["N", 0.3344, 0.5028, 0.0144], ["N", 0.5043, 0.8346, 0.0143], ["N", 0.5055, 0.3338, 0.0144], ["N", 0.6688, 0.6709, 0.0148], ["N", 0.8413, 0.006, 0.0155], ["N", 0.6687, 0.1685, 0.014], ["N", 0.8415, 0.5071, 0.0135], ["N", 0.0045, 0.8341, 0.014], ["N", 0.0085, 0.3365, 0.0147], ["Ga", 0.1681, 0.6682, 0.0572], ["Ga", 0.3333, 0.0002, 0.0573], ["Ga", 0.1686, 0.1688, 0.0579], ["Ga", 0.3325, 0.5004, 0.0576], ["Ga", 0.4999, 0.8331, 0.0577], ["Ga", 0.5007, 0.3324, 0.0577], ["Ga", 0.6674, 0.6673, 0.058], ["Ga", 0.8342, 0.0009, 0.0585], ["Ga", 0.6663, 0.1669, 0.0575], ["Ga", 0.8344, 0.5011, 0.0571], ["Ga", 0.0007, 0.8323, 0.0576], ["Ga", 0.0018, 0.3339, 0.0579], ["N", 0.0, 0.5, 0.0721], ["N", 0.1667, 0.8333, 0.0721], ["N", 0.0, 0.0, 0.0721], ["N", 0.1667, 0.3333, 0.0721], ["N", 0.3333, 0.6667, 0.0721], ["N", 0.3333, 0.1667, 0.0721], ["N", 0.5, 0.5, 0.0721], ["N", 0.6667, 0.8333, 0.0721], ["N", 0.5, 0.0, 0.0721], ["N", 0.6667, 0.3333, 0.0721], ["N", 0.8333, 0.6667, 0.0721], ["N", 0.8333, 0.1667, 0.0721], ["Ga", 0.0, 0.5, 0.1157], ["Ga", 0.1667, 0.8333, 0.1157], ["Ga", 0.0, 0.0, 0.1157], ["Ga", 0.1667, 0.3333, 0.1157], ["Ga", 0.3333, 0.6667, 0.1157], ["Ga", 0.3333, 0.1667, 0.1157], ["Ga", 0.5, 0.5, 0.1157], ["Ga", 0.6667, 0.8333, 0.1157], ["Ga", 0.5, 0.0, 0.1157], ["Ga", 0.6667, 0.3333, 0.1157], ["Ga", 0.8333, 0.6667, 0.1157], ["Ga", 0.8333, 0.1667, 0.1157], ["N", 0.1667, 0.6667, 0.13], ["N", 0.3333, 1.0, 0.13], ["N", 0.1667, 0.1667, 0.13], ["N", 0.3333, 0.5, 0.13], ["N", 0.5, 0.8333, 0.13], ["N", 0.5, 0.3333, 0.13], ["N", 0.6667, 0.6667, 0.13], ["N", 0.8333, 1.0, 0.13], ["N", 0.6667, 0.1667, 0.13], ["N", 0.8333, 0.5, 0.13], ["N", 0.0, 0.8333, 0.13], ["N", 1.0, 0.3333, 0.13], ["Ga", 0.1667, 0.6667, 0.1735], ["Ga", 0.3333, 1.0, 0.1735], ["Ga", 0.1667, 0.1667, 0.1735], ["Ga", 0.3333, 0.5, 0.1735], ["Ga", 0.5, 0.8333, 0.1735], ["Ga", 0.5, 0.3333, 0.1735], ["Ga", 0.6667, 0.6667, 0.1735], ["Ga", 0.8333, 1.0, 0.1735], ["Ga", 0.6667, 0.1667, 0.1735], ["Ga", 0.8333, 0.5, 0.1735], ["Ga", 0.0, 0.8333, 0.1735], ["Ga", 1.0, 0.3333, 0.1735], ["N", 0.0, 0.5, 0.1878], ["N", 0.1667, 0.8333, 0.1878], ["N", 0.0, 0.0, 0.1878], ["N", 0.1667, 0.3333, 0.1878], ["N", 0.3333, 0.6667, 0.1878], ["N", 0.3333, 0.1667, 0.1878], ["N", 0.5, 0.5, 0.1878], ["N", 0.6667, 0.8333, 0.1878], ["N", 0.5, 0.0, 0.1878], ["N", 0.6667, 0.3333, 0.1878], ["N", 0.8333, 0.6667, 0.1878], ["N", 0.8333, 0.1667, 0.1878], ["Ga", 0.0, 0.5, 0.2314], ["Ga", 0.1667, 0.8333, 0.2314], ["Ga", 0.0, 0.0, 0.2314], ["Ga", 0.1667, 0.3333, 0.2314], ["Ga", 0.3333, 0.6667, 0.2314], ["Ga", 0.3333, 0.1667, 0.2314], ["Ga", 0.5, 0.5, 0.2314], ["Ga", 0.6667, 0.8333, 0.2314], ["Ga", 0.5, 0.0, 0.2314], ["Ga", 0.6667, 0.3333, 0.2314], ["Ga", 0.8333, 0.6667, 0.2314], ["Ga", 0.8333, 0.1667, 0.2314], ["N", 0.1667, 0.6667, 0.2456], ["N", 0.3333, 1.0, 0.2456], ["N", 0.1667, 0.1667, 0.2456], ["N", 0.3333, 0.5, 0.2456], ["N", 0.5, 0.8333, 0.2456], ["N", 0.5, 0.3333, 0.2456], ["N", 0.6667, 0.6667, 0.2456], ["N", 0.8333, 1.0, 0.2456], ["N", 0.6667, 0.1667, 0.2456], ["N", 0.8333, 0.5, 0.2456], ["N", 0.0, 0.8333, 0.2456], ["N", 1.0, 0.3333, 0.2456], ["H", 0.3333, 1.0, 0.2684], ["H", 0.1667, 0.1667, 0.2684], ["H", 0.3333, 0.5, 0.2684], ["H", 0.5, 0.8333, 0.2684], ["H", 0.6667, 0.6667, 0.2684], ["H", 0.6667, 0.1667, 0.2684], ["H", 0.8333, 0.5, 0.2684], ["H", 0.0, 0.8333, 0.2684], ["H", 1.0, 0.3333, 0.2684], ["O", 0.9941, 0.0627, 0.79], ["O", 0.1824, 0.8551, 0.956], ["O", 0.5796, 0.034, 0.8568], ["O", 0.4998, 0.823, 0.9042], ["Hf", 0.1497, 0.1688, 0.6873], ["Hf", 0.6734, 0.4458, 0.8742], ["O", 0.8156, 0.6781, 0.9581], ["Hf", 0.8169, 0.6086, 0.8125], ["La", 0.5846, 0.6754, 0.9302], ["O", 0.3108, 0.9624, 0.8329], ["O", 0.3822, 0.5607, 0.7914], ["Hf", 0.9647, 0.6319, 0.6834], ["O", 0.8808, 0.4055, 0.7768], ["O", 0.7056, 0.8707, 0.9606], ["O", 0.7672, 0.3633, 0.8968], ["O", 0.8102, 0.1391, 0.6653], ["O", 0.1277, 0.4146, 0.7502], ["O", 0.4948, 0.2527, 0.859], ["La", 0.7765, 0.2316, 0.8289], ["O", 0.3161, 0.1637, 0.6655], ["La", 0.063, 0.5647, 0.86], ["O", 0.1966, 0.3435, 0.9563], ["O", 0.7759, 0.0772, 0.9067], ["La", 0.1161, 0.6327, 0.7697], ["O", 0.6937, 0.0258, 0.7173], ["O", 0.4966, 0.4829, 0.6676], ["O", 0.3183, 0.676, 0.6685], ["O", 0.3262, 0.1688, 0.9575], ["O", 0.7386, 0.7984, 0.8899], ["La", 0.6393, 0.1692, 0.9275], ["O", 0.6806, 0.7939, 0.7776], ["Hf", 0.3691, 0.3463, 0.9317], ["O", 0.6474, 0.4489, 0.7842], ["O", 0.3202, 0.3415, 0.8341], ["Hf", 0.1601, 0.0056, 0.932], ["O", 0.9778, 0.5941, 0.7247], ["O", 0.9884, 0.0117, 0.9067], ["O", 0.1805, 0.6615, 0.9095], ["O", 0.0341, 0.4978, 0.9601], ["O", 0.8933, 0.6635, 0.7713], ["Hf", 0.653, 0.6504, 0.6954], ["La", 0.887, 0.2199, 0.7506], ["La", 0.0827, 0.2218, 0.8679], ["O", 0.5066, 0.6319, 0.7243], ["O", 0.6992, 0.3511, 0.9588], ["La", 0.1106, 0.9334, 0.8005], ["O", 0.0231, 0.0137, 0.9619], ["O", 0.448, 0.8609, 0.7857], ["O", 0.4893, 0.4848, 0.9625], ["O", 0.9902, 0.0057, 0.6644], ["O", 0.5654, 0.1871, 0.8052], ["O", 0.1186, 0.8814, 0.895], ["Hf", 0.4821, 0.3097, 0.6936], ["O", 0.754, 0.0835, 0.791], ["O", 0.5092, 0.9996, 0.6654], ["La", 0.8893, 0.5561, 0.933], ["O", 0.8104, 0.8133, 0.7136], ["O", 0.6697, 0.8114, 0.6661], ["Hf", 0.6708, 0.9318, 0.8756], ["O", 0.4873, 0.9762, 0.9593], ["La", 0.4443, 0.0659, 0.7648], ["Hf", 0.3098, 0.0661, 0.8701], ["O", 0.2624, 0.1816, 0.9018], ["Hf", 0.1731, 0.4911, 0.9304], ["La", 0.272, 0.5049, 0.7063], ["Hf", 0.9397, 0.8539, 0.8743], ["Hf", 0.6681, 0.1633, 0.6904], ["O", 0.1602, 0.3247, 0.6656], ["O", 0.8702, 0.807, 0.8282], ["Hf", 0.4374, 0.8795, 0.8294], ["O", 0.0338, 0.6851, 0.8189], ["O", 0.9821, 0.4883, 0.6641], ["Hf", 0.4874, 0.7154, 0.7643], ["O", 0.3435, 0.672, 0.9567], ["O", 0.2195, 0.8879, 0.7608], ["O", 0.8489, 0.1749, 0.961], ["O", 0.4813, 0.1381, 0.7128], ["O", 0.8051, 0.45, 0.8383], ["O", 0.5903, 0.8159, 0.8359], ["O", 0.3007, 0.6909, 0.8436], ["La", 0.3345, 0.862, 0.6974], ["O", 0.1173, 0.0271, 0.8513], ["La", 0.1962, 0.3163, 0.7895], ["Hf", 0.7825, 0.4754, 0.7498], ["O", 0.34, 0.4901, 0.9077], ["Hf", 0.8647, 0.0288, 0.9402], ["La", 0.4295, 0.5724, 0.8488], ["O", 0.3119, 0.2953, 0.7147], ["Hf", 0.3468, 0.8323, 0.929], ["O", 0.6473, 0.4766, 0.7158], ["O", 0.616, 0.5254, 0.8372], ["O", 0.6322, 0.3021, 0.665], ["O", 0.3222, 0.7109, 0.7349], ["O", 0.5574, 0.4525, 0.9075], ["O", 0.0537, 0.3827, 0.8968], ["Hf", 0.7992, 0.94, 0.8066], ["O", 0.8058, 0.6398, 0.6649], ["O", 0.1327, 0.8026, 0.6674], ["O", 0.7635, 0.3052, 0.7232], ["O", 0.3798, 0.0119, 0.9068], ["Hf", 0.4938, 0.3176, 0.8144], ["O", 0.3346, 0.1942, 0.7866], ["O", 0.9936, 0.1257, 0.7157], ["Hf", 0.8206, 0.9755, 0.6932], ["O", 0.0525, 0.3603, 0.8313], ["O", 0.8491, 0.0442, 0.8488], ["O", 0.8653, 0.6428, 0.8819]]}, "definitions": "The barrier for holes is the channel's valence edge less the insulator's, and that for electrons is the insulator's conduction edge less the channel's. By our own rule, the glass's valence edge passes over one filled level for every 20 anions, which in oxides usually puts it 0.2 to 0.7 eV under the highest, and with nitrogen can put it further. Its conduction edge passes over up to as many empty levels that are spread over fewer than ten atoms.", "run_times": ["r²SCAN and HSE06 on the channel's crystal (4 atoms): 11 s on 16 vCPUs (Intel Xeon).", "melt, quench and vibrations of the glass with PET-MAD, 6 runs (98 atoms): 1,473 to 1,861 s each on 4 vCPUs (AMD EPYC).", "r²SCAN relaxation of the glass in the DFT code, 6 runs (98 atoms): 194 to 507 s each on 16 vCPUs (AMD EPYC, Intel Xeon).", "levels of the glass in the DFT code, once with HSE06 and twice with dielectric-dependent PBE0, 6 runs (98 atoms): 481 to 1,260 s each on 16 vCPUs (AMD EPYC, Intel Xeon).", "melt and quench of the insulator on the channel with PET-MAD, 10 runs (275 atoms): 713 to 2,012 s each on 16 vCPUs (AMD EPYC, Intel Xeon).", "r²SCAN relaxation of the stack in the DFT code, 10 runs (365 atoms): 446 to 1,000 s each on 16 vCPUs (AMD EPYC, Intel Xeon)."]}